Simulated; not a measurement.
{"formula": "BaHfBr6", "space_group": "C2/m", "property": "one free layer's structure and bands, and the energy to peel it off the crystal", "method": {"name": "r²SCAN+rVV10, with HSE06 for the gap that is marked so", "program": "dft", "known_error": "In our tests its exfoliation energies lay within the wide scatter of measurements for three crystals and 35% under the one measurement for a fourth, the gaps of 11 monolayers were on average a fifth narrower than tunnelling spectra give on a substrate (which itself narrows them), and the ionisation energies of three dichalcogenides were within 0.15 eV of the usual values on a substrate, so that with the narrow gaps their affinities came out 0.4 to 0.6 eV too large, while wide-gap BN's ionisation energy was 1.5 eV too small. Those tests were all without HSE06."}, "notes": ["Energies are for each Å² that the layer has in the crystal.", "Here k is in the reciprocal vectors of the layer's cell.", "The layer's other figures leave out spin–orbit coupling.", "The shortest contact between the crystal's layers is Br–Br.", "The layer was relaxed with about 14 Å of vacuum between its images, keeping its symmetry, and wasn't tested for distortions or unstable vibrations.", "The space group and the ground state are the bulk crystal's, as are the sizes of the errors in the later notes, though their warnings about the method hold for the layer too.", "The remaining notes are on the crystal's structure and ground state.", "The gap of a halide in r²SCAN+rVV10 is typically 25 to 35% too narrow, by our tests."], "caution": "Some of these results are doubtful; see the notes after them.", "values": {"exfoliation_energy_meV_per_Å2": null, "exfoliation_energy_without_relaxing_the_layer_meV_per_Å2": 15.0, "layer_band_gap_eV": null, "layer_spacing_in_the_crystal_Å": 5.44, "shortest_contact_between_layers_Å": 3.54}, "structure": {"free_layer": {"layer_group_in_its_standard_setting": "p112/m", "cell": {"a": 6.085, "b": 8.227, "gamma": 112.15}, "columns": ["element", "x", "y", "height_Å"], "atoms": [["Ba", 0.0, 0.0, 0.0], ["Hf", 0.5, 0.5, 0.0], ["Br", 0.1884, 0.3509, -1.86], ["Br", 0.8116, 0.6491, -1.86], ["Br", 0.3931, 0.7783, 0.0], ["Br", 0.6069, 0.2217, 0.0], ["Br", 0.1884, 0.3509, 1.86], ["Br", 0.8116, 0.6491, 1.86]], "relaxed_in": "r²SCAN+rVV10"}, "bulk_crystal": {"cell": {"a": 7.797, "b": 10.873, "c": 6.593, "beta": 104.74}, "sites": [["Ba", "2a", 0, 0, 0], ["Hf", "2d", 0, 0.5, 0.5], ["Br", "4i", 0.225, 0, 0.6506], ["Br", "8j", 0.1506, 0.3309, 0.7672]], "relaxed_in": "r²SCAN+rVV10", "starting_structure": "a calculated one from the Alexandria database"}}, "ground_state": {"method": "r²SCAN+rVV10", "program": "dft", "energy_above_hull_meV_per_atom": 47, "magnetic_order": "none"}, "notes_on_the_results": {"notes": ["As the free layer relaxes it breaks or forms bonds (Ba–Br goes from 4.20 to 3.45 Å), so it's no longer the crystal's layer. The state of the free layer is in doubt, since its cell was still changing at our limit on its steps. So the relaxed layer's figures are unreliable, and none is given as a value. Its structure is given as its runs left it.", "Where the edges lie is less sure than the gap, since other valleys may come close.", "In HSE06, by the DFT code, at the same positions and without spin–orbit coupling, the layer's gap is 4.15 eV, indirect by 0.12 eV. The crystal's gap in HSE06 is 3.96 eV.", "In the DFT code's r²SCAN+rVV10, the layer's gap is 3.36 eV with spin–orbit coupling and 3.42 eV without.", "The remaining notes are on the crystal's structure and ground state.", "The crystal's relaxation moved far from the starting structure."]}, "run_times": {"this_property": ["r²SCAN+rVV10 single point, 11 runs (8 atoms): from 9 s to 27 s (both of those: 60 k-points) on 4 vCPUs (Intel Xeon), summing to 2.7 min.", "r²SCAN+rVV10 relaxation in a fixed cell, 12 runs (8 atoms, 12 k-points, cell with vacuum): from 8 s (5 steps) to 19 s (4 steps) on 16 vCPUs (Intel Xeon), summing to 2.2 min.", "r²SCAN+rVV10 single point with band energies, 4 runs (8 atoms, 12 k-points, cell with vacuum): from 18 s to 22 s (both of those: bands at 44 k-points) on 16 vCPUs (Intel Xeon), summing to 80 s.", "r²SCAN+rVV10 single point with band energies, 2 runs (8 atoms, 12 k-points, bands at 17 k-points, cell with vacuum): 26 to 47 s each on 4 vCPUs (Intel Xeon).", "HSE06 single point with band energies (8 atoms, 10 k-points, bands at 5 k-points, cell with vacuum): 11 s on 32 vCPUs (Intel Xeon).", "HSE06 single point with band energies (8 atoms, 3×3×3 k-mesh, bands at 4 k-points): 9 s on 16 vCPUs (Intel Xeon).", "r²SCAN+rVV10+SOC single point with band energies (8 atoms, 10 k-points, bands at 13 k-points, cell with vacuum): 21 s on 16 vCPUs (Intel Xeon).", "Together these used 86 vCPU-minutes."]}}